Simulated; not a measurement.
{"formula": "BaTiO3", "space_group": "R3m", "property": "surface energy and band edges", "of": {"face": "(1 1 -2 0)", "termination": "half a plane of O, with BaTiO at 1.45 Å beneath it as cut"}, "method": {"name": "r²SCAN on a slab, with HSE06 for the band edges that are marked so", "program": "dft", "known_error": "In our tests on ten faces, ionisation energies were on average 0.4 eV off in HSE06 and 0.8 in r²SCAN, and up to 1.1 and 1.7 too low (MgO), and seven faces' affinities 0.3 and 0.4 eV off on average, and up to 0.9 and 1.2; the surface energy is untested."}, "notes": ["The band edges are the crystal's own, and leave out the face's states in the gap.", "The cut leaves half of one plane on each side, and a face that ends in a whole plane can have very different values.", "The cut breaks 26.2 Ba–O (2.84 to 2.93 Å) and 8.7 Ti–O (1.87 Å) bonds per nm², for the two new faces together.", "The slab is bare and stoichiometric. A learned potential (PET-OMat) chose its cut and starting positions, from which r²SCAN relaxed it, with its middle held. A reconstruction may have been missed.", "The remaining notes are on the crystal's structure and ground state.", "The gap in r²SCAN is typically 20 to 30% too narrow, by our tests."], "caution": "Some of these results are doubtful; see the notes after them.", "structure": {"cell": {"a": 5.68, "c": 6.994}, "sites": [["Ba", "3a", 0, 0, 0], ["Ti", "3a", 0, 0, 0.4866], ["O", "9b", 0.1635, 0.8365, 0.3496]], "relaxed_in": "r²SCAN", "starting_structure": "a measured one from the Crystallography Open Database", "slab": {"atoms": 40, "thickness_A": 22.7, "surface_cell": {"a": 4.02, "b": 5.7, "gamma": 89.7}}}, "values": {"surface_energy_J_per_m2": 1.26, "ionisation_energy_eV": 6.22, "electron_affinity_eV": 3.35, "ionisation_energy_hse06_eV": 6.93, "electron_affinity_hse06_eV": 2.97, "gap_at_face_eV": 2.4, "filled_surface_states_above_valence_top_eV": 0.25, "empty_surface_states_below_conduction_bottom_eV": 0.22, "tensile_surface_stress_averaged_over_directions_N_per_m": 0.4, "outer_atoms_move_out_from_slab_middle_A": {"O": -0.34}}, "measured": ["Measured on BaTiO3 (phase not stated): electron affinity 3.82 eV (conduction band minimum relative to vacuum).", "Measured on BaTiO3 (P4mm): electron affinity 3.82 eV."], "ground_state": {"method": "r²SCAN", "program": "dft", "energy_above_hull_meV_per_atom": 0, "magnetic_order": "none"}, "notes_on_the_results": {"notes": ["The surface stress isn't converged with thickness: a thinner slab gives 0.2 N/m.", "Another cut of this face gives 1.17 J/m²."]}, "run_times": {"this_property": ["The learned potential PET-OMat, first guess at the structure, which DFT may not use (5 atoms): 10 s on 4 vCPUs (AMD EPYC).", "The learned potential PET-OMat, screening and relaxations of candidate slabs, 4 runs (at most 128 atoms): from 38 s (1 face) to 4.4 min (12 faces) on 16 vCPUs, summing to 7.1 min.", "r²SCAN single point, 8 runs (cell with vacuum): from 22 s (40 atoms, 20 k-points) to 5.8 min (55 atoms, 80 k-points) on 16 vCPUs, summing to 12 min.", "r²SCAN single point, 12 runs: from 4 s (5 atoms, 150 k-points) to 81 s (35 atoms, 6 k-points, cell with vacuum) on 4 vCPUs, summing to 7.8 min.", "r²SCAN relaxation in a fixed cell, 6 runs (cell with vacuum): from 54 s (40 atoms, 12 k-points, 5 steps) to 9.6 min (55 atoms, 9 k-points, 12 steps) on 16 vCPUs, summing to 19 min.", "r²SCAN single point with band energies, 3 runs (cell with vacuum): from 2.2 min (40 atoms, 20 k-points, bands at 46 k-points) to 3.1 min (55 atoms, 12 k-points, bands at 29 k-points) on 16 vCPUs, summing to 7.9 min.", "r²SCAN single point with band energies, 2 runs (5 atoms, bands at 1 k-point): 2 s (128 k-points) and 5 s (108 k-points) on 4 vCPUs (AMD EPYC).", "HSE06 single point with band energies (5 atoms, 128 k-points, bands at 2 k-points): 12 s on 16 vCPUs (Intel Xeon).", "HSE06 single point, 3 runs (cell with vacuum): from 2.5 min (30 atoms, 9 k-points) to 10 min (35 atoms, 6 k-points) on 16 vCPUs (AMD EPYC), summing to 16 min.", "Together these used 17 vCPU-hours.", "These runs were for 5 cuts of its faces together."]}}